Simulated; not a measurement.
{"material": "amorphous Ge₃₀In₁₈Te₅₂", "nominal_atomic_percent": {"Ge": 30.0, "In": 18.0, "Te": 52.0}, "how_its_cells_were_made": "A learned potential (a NEP) cooled 6 melts of about 100 atoms (starting temperature 1200 K) at 0.7 to 2.1 K/ps, under 0.3 GPa, and another, PET-MAD, annealed them. VASP, in r²SCAN+rVV10 without spin, then relaxed each glass's atoms and volume at 0 K. The melts were cooled under a load, which was chosen to bring six trial glasses near their measured densities. So fast a quench leaves more disorder than a real glass has, and the composition may really crystallise or unmix.", "cell": "Number 5 of 6. One cell's values scatter about the glass's.", "atoms_in_the_cell": {"Ge": 30, "In": 18, "Te": 52}, "structure": {"method": "A learned potential's quench, last relaxed in r²SCAN+rVV10 by our DFT code.", "cubic_cell_side_angstrom": 14.684, "positions_angstrom": {"Ge": [[8.13, 4.84, 1.15], [9.37, 7.74, 5.43], [4.1, 6.61, 3.69], [9.72, 8.12, 7.97], [6.4, 10.47, 11.23], [1.88, 6.99, 7.11], [13.73, 11.4, 5.93], [10.59, 0.44, 3.13], [9.14, 10.25, 11.52], [2.93, 11.05, 6.78], [12.17, 7.23, 13.57], [9.88, 8.19, 12.86], [3.0, 12.72, 11.26], [2.35, 5.54, 5.03], [12.94, 3.22, 1.27], [8.12, 13.63, 13.98], [4.33, 1.9, 12.44], [2.99, 13.54, 6.3], [14.32, 8.57, 13.27], [2.96, 8.5, 10.24], [5.54, 8.64, 6.72], [1.98, 1.57, 13.09], [2.95, 9.76, 13.76], [4.62, 2.89, 2.01], [10.69, 9.91, 9.44], [12.65, 1.36, 11.54], [7.12, 3.97, 13.53], [9.23, 6.98, 2.28], [2.65, 4.48, 9.79], [2.52, 13.64, 3.84]], "In": [[3.89, 2.38, 8.14], [13.4, 5.98, 5.43], [13.63, 14.5, 5.41], [14.4, 13.88, 1.48], [11.22, 14.08, 8.15], [9.81, 0.86, 0.47], [6.27, 11.61, 3.32], [3.7, 12.03, 0.51], [10.35, 10.94, 1.08], [2.66, 5.52, 13.83], [9.98, 2.84, 6.43], [6.51, 12.66, 7.68], [12.86, 8.85, 2.69], [10.02, 4.68, 11.14], [6.23, 4.09, 5.33], [0.94, 13.65, 9.69], [7.39, 1.39, 9.64], [13.25, 6.38, 9.86]], "Te": [[7.39, 2.94, 2.97], [0.59, 11.09, 8.1], [14.35, 8.7, 5.06], [10.25, 12.14, 13.03], [1.62, 13.76, 13.76], [8.84, 2.25, 11.92], [4.15, 6.19, 8.34], [5.92, 1.57, 14.49], [1.37, 6.51, 11.3], [12.89, 13.49, 10.56], [11.9, 2.15, 8.37], [10.36, 3.65, 0.26], [12.93, 9.11, 10.44], [4.84, 5.64, 1.31], [6.57, 6.87, 4.74], [8.52, 8.79, 0.37], [0.4, 5.08, 3.35], [4.84, 8.41, 12.32], [12.62, 4.88, 12.28], [12.11, 12.88, 2.98], [13.3, 10.41, 0.38], [8.36, 12.85, 1.93], [5.34, 0.11, 6.29], [11.24, 11.36, 7.14], [0.05, 5.01, 7.79], [8.57, 13.49, 9.44], [7.25, 8.18, 8.81], [4.62, 4.41, 11.77], [5.8, 12.32, 13.14], [10.51, 9.77, 3.95], [0.99, 0.98, 3.35], [3.33, 9.08, 3.61], [11.85, 6.48, 1.45], [1.39, 10.49, 11.7], [3.56, 3.21, 5.07], [0.56, 2.1, 10.97], [1.51, 7.85, 0.45], [5.31, 9.51, 1.73], [9.38, 0.18, 5.49], [4.78, 13.93, 2.54], [10.66, 5.33, 4.87], [1.34, 11.68, 2.52], [4.39, 11.35, 9.07], [1.64, 3.17, 0.38], [8.1, 6.42, 12.09], [7.52, 3.64, 7.83], [7.26, 10.67, 5.78], [12.38, 2.28, 3.81], [4.85, 0.37, 10.39], [12.75, 0.85, 14.42], [1.37, 0.64, 7.38], [10.69, 5.72, 8.63]]}}, "density": {"method": "The volume that VASP's r²SCAN+rVV10 gave after the learned potential's quench.", "known_error": "It was about 4% under the measured density in 32 chalcogenide glasses and films.", "g_per_cm3": 5.71}, "thermal_conductivity": {"method": "Calculated by the harmonic theory of Allen and Feldman, in r²SCAN+rVV10 without spin, by our plane-wave PAW DFT code. That relaxed the cell's atoms again at its volume, to 0.003 eV/Å, and found its force constants by perturbation theory, at 300 eV and Γ. They were interpolated to 4×4×4 wavevectors. The long-ranged forces of the Born charges are left out in this cell, where the filled and empty levels at that k-point, which may be a defect's, lie within 0.5 eV, and the levels there are smeared by 0.05 eV. A mode's diffusivity sums its couplings to the others by the heat flux, and we gave that sum's delta function a Gaussian's standard deviation of 0.32 meV, which is four spacings of the lower half of the modes. The modes have Bose–Einstein statistics, and the structure is frozen at every temperature. Anharmonicity, the long free paths of sound waves, any electrons' heat and a film's interfaces are left out.", "known_error": "It usually reads low, and it failed its check on changes. For about 35 chalcogenide glasses and films at room temperature, it gave a median of about 0.75 of the measured value, and 0.6 to 1.15 for eight in ten. Most bulk selenides read about 0.7, as did Ge₂Sb₂Te₅, the best-measured film, while one laboratory's films and two Te-rich glasses mostly read high. It followed the changes among bulk Ge–Ga–Se glasses, but among like tellurides it did worse than assuming none. Other temperatures are unchecked, and many such glasses soften or crystallise below 600 K.", "cautions": ["Some of these results are doubtful; see the notes after them."], "at_300_k_w_per_m_k": 0.165, "along_x_y_and_z_at_300_k_w_per_m_k": [0.16, 0.156, 0.179], "by_temperature_w_per_m_k": {"100 K": 0.154, "150 K": 0.161, "200 K": 0.163, "250 K": 0.164, "300 K": 0.165, "400 K": 0.166, "500 K": 0.166, "600 K": 0.166}, "notes_on_the_results": {"cautions": ["In this cell, some interpolated modes away from Γ are imaginary, and are left out."]}}, "notes_on_the_results": {"remarks": ["2 of the 6 melts showed Bragg peaks at first, and ended amorphous only when cooled again, faster."]}, "run_times": ["r²SCAN+rVV10 relaxation, perturbation theory and Allen–Feldman sums in our DFT code (100 atoms): 1,077 s on 16 vCPUs (AMD EPYC)."]}